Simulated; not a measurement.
{"formula": "Sr(BrO3)2·H2O", "space_group": "C2/c", "property": "phonon spectrum", "method": {"name": "harmonic phonons by finite displacements in r²SCAN", "program": "Our DFT code for the forces and phonopy 4.13 for the interpolation, with our own scripts for the force constants and sums", "known_error": "In our tests of r²SCAN, 11 of 136 crystals with a measured structure had an imaginary mode, and in 7 crystals whose lowest mode was at 20i to 73i cm⁻¹, VASP's lay within 9 cm⁻¹ of it."}, "notes": ["The LO–TO splitting is from Born charges and ε∞ found by perturbation theory in our DFT code with r²SCAN.", "The optical frequencies at Γ are without the shift of the longitudinal modes.", "The zone's boundary is listed only where a wave doubles the cell.", "A negative frequency is an imaginary one.", "Wavevectors q are in the reciprocal axes of the conventional cell.", "The remaining notes are on the crystal's structure and ground state.", "The gap in r²SCAN is typically 20 to 30% too narrow, by our tests."], "caution": "Some of these results are doubtful; see the notes after them.", "values": {"has_imaginary_modes": null, "highest_frequency_cm-1": 3659, "optical_frequencies_at_gamma_cm-1": [18, 59, 67, 71, 72, 75, 80, 94, 104, 109, 113, 116, 121, 121, 122, 133, 146, 147, 147, 155, 168, 170, 171, 172, 175, 190, 192, 193, 202, 257, 259, 284, 290, 357, 358, 362, 362, 382, 382, 386, 393, 423, 434, 438, 440, 492, 534, 599, 601, 636, 644, 742, 759, 760, 764, 772, 782, 791, 805, 830, 836, 844, 855, 1608, 1610, 3571, 3574, 3640, 3641], "highest_longitudinal_frequency_at_gamma_cm-1": 3659, "frequencies_at_zone_boundary_cm-1": {"q = (1/2, 1/2, 0)": [-14, 48, 51, 61, 61, 78, 80, 82, 90, 92, 96, 96, 103, 107, 110, 112, 123, 128, 138, 140, 150, 151, 156, 157, 158, 171, 171, 188, 193, 194, 210, 212, 246, 263, 285, 286, 361, 362, 366, 370, 380, 384, 387, 391, 426, 434, 436, 444, 509, 525, 603, 605, 640, 642, 748, 754, 757, 771, 775, 795, 801, 810, 839, 844, 846, 856, 1608, 1610, 3574, 3574, 3642, 3644], "q = (1, 0, 0)": [-2, 35, 52, 59, 66, 70, 77, 80, 82, 92, 107, 110, 110, 112, 119, 124, 127, 129, 131, 133, 141, 145, 154, 155, 157, 162, 182, 194, 197, 208, 209, 220, 247, 250, 284, 292, 359, 360, 362, 374, 377, 382, 387, 387, 428, 429, 437, 454, 506, 524, 607, 617, 637, 641, 741, 753, 760, 770, 775, 787, 798, 817, 828, 841, 845, 876, 1609, 1610, 3572, 3576, 3644, 3648], "q = (1, 0, 1/2)": [16, 16, 43, 43, 68, 68, 77, 77, 97, 97, 101, 101, 113, 113, 117, 117, 122, 122, 138, 138, 144, 144, 153, 153, 162, 162, 179, 179, 203, 203, 207, 207, 252, 252, 288, 288, 359, 359, 368, 368, 377, 377, 388, 388, 432, 432, 440, 440, 528, 528, 599, 599, 640, 640, 744, 744, 776, 776, 794, 794, 799, 799, 837, 837, 851, 851, 1610, 1610, 3572, 3572, 3641, 3641], "q = (1/2, 1/2, 1/2)": [32, 42, 50, 57, 59, 67, 78, 78, 88, 90, 92, 95, 105, 109, 115, 119, 122, 128, 139, 142, 146, 146, 148, 163, 164, 169, 171, 191, 195, 196, 202, 203, 253, 255, 284, 287, 356, 363, 368, 375, 378, 381, 388, 394, 426, 430, 439, 450, 500, 529, 602, 607, 638, 643, 749, 756, 759, 767, 784, 793, 798, 810, 833, 839, 854, 854, 1608, 1610, 3572, 3576, 3643, 3646], "q = (0, 0, 1/2)": [42, 42, 53, 53, 63, 63, 82, 82, 90, 90, 102, 102, 105, 105, 118, 118, 123, 123, 129, 129, 147, 147, 154, 154, 173, 173, 179, 179, 189, 189, 206, 206, 255, 255, 288, 288, 360, 360, 376, 376, 379, 379, 385, 385, 428, 428, 440, 440, 511, 511, 611, 611, 643, 643, 746, 746, 765, 765, 788, 788, 807, 807, 835, 835, 866, 866, 1609, 1609, 3574, 3574, 3649, 3649]}, "dispersion_cm-1": {"(ζ, 0, 0)": {"ζ = 0": [0, 0, 0, 18, 60, 67, 71, 72, 75, 94, 103, 109, 109, 113, 116, 121, 122, 126, 133, 147, 147, 152, 155, 168, 171, 172, 175, 186, 192, 193, 193, 202, 259, 260, 284, 291, 359, 362, 362, 371, 382, 384, 386, 393, 423, 434, 438, 441, 509, 534, 601, 613, 636, 644, 742, 760, 762, 764, 782, 791, 803, 805, 830, 844, 855, 873, 1608, 1610, 3571, 3573, 3641, 3645], "ζ = 1/2*": [20, 32, 38, 46, 67, 71, 76, 79, 91, 98, 98, 103, 109, 113, 114, 116, 119, 126, 133, 137, 145, 150, 152, 159, 165, 171, 180, 181, 193, 200, 205, 212, 253, 256, 284, 292, 357, 361, 371, 376, 376, 379, 387, 388, 427, 431, 439, 443, 515, 521, 602, 614, 641, 641, 745, 747, 761, 771, 778, 797, 798, 810, 836, 837, 849, 875, 1609, 1610, 3573, 3573, 3644, 3644], "ζ = 1": [-2, 35, 52, 59, 66, 70, 77, 80, 82, 92, 107, 110, 110, 112, 119, 124, 127, 129, 131, 133, 141, 145, 154, 155, 157, 162, 182, 194, 197, 208, 209, 220, 247, 250, 284, 292, 359, 360, 362, 374, 377, 382, 387, 387, 428, 429, 437, 454, 506, 524, 607, 617, 637, 641, 741, 753, 760, 770, 775, 787, 798, 817, 828, 841, 845, 876, 1609, 1610, 3572, 3576, 3644, 3648]}, "(0, ζ, 0)": {"ζ = 0": [0, 0, 0, 18, 59, 67, 71, 73, 75, 80, 94, 104, 113, 116, 118, 121, 121, 133, 146, 146, 147, 148, 155, 168, 170, 172, 172, 175, 190, 193, 196, 202, 257, 259, 290, 291, 357, 362, 362, 372, 382, 382, 386, 398, 423, 434, 440, 445, 492, 534, 599, 601, 637, 644, 742, 759, 764, 772, 782, 787, 804, 805, 836, 836, 844, 855, 1608, 1612, 3571, 3583, 3640, 3641], "ζ = 1/2": [-17, 30, 55, 63, 67, 72, 73, 79, 84, 87, 93, 94, 105, 107, 114, 122, 125, 131, 136, 138, 145, 151, 156, 158, 161, 165, 175, 190, 195, 200, 205, 213, 245, 260, 284, 287, 358, 361, 368, 376, 377, 380, 386, 396, 424, 436, 436, 449, 496, 530, 601, 608, 637, 642, 749, 752, 759, 772, 773, 789, 804, 810, 833, 840, 848, 859, 1607, 1611, 3572, 3579, 3641, 3644], "ζ = 1": [-2, 35, 52, 59, 66, 70, 77, 80, 82, 92, 107, 110, 110, 112, 119, 124, 127, 129, 131, 133, 141, 145, 154, 155, 157, 162, 182, 194, 197, 208, 209, 220, 247, 250, 284, 292, 359, 360, 362, 374, 377, 382, 387, 387, 428, 429, 437, 454, 506, 524, 607, 617, 637, 641, 741, 753, 760, 770, 775, 787, 798, 817, 828, 841, 845, 876, 1609, 1610, 3572, 3576, 3644, 3648]}, "(0, 0, ζ)": {"ζ = 0": [0, 0, 0, 18, 61, 67, 71, 72, 75, 82, 94, 105, 109, 113, 116, 121, 122, 124, 133, 147, 147, 155, 159, 168, 171, 172, 175, 178, 193, 193, 196, 202, 259, 263, 284, 291, 359, 362, 362, 371, 382, 382, 386, 393, 423, 434, 438, 443, 492, 534, 601, 615, 636, 644, 742, 760, 760, 764, 782, 791, 805, 807, 830, 844, 855, 871, 1608, 1610, 3571, 3573, 3641, 3659], "ζ = 1/4*": [26, 27, 39, 55, 63, 65, 74, 77, 82, 84, 87, 106, 107, 110, 117, 118, 122, 127, 129, 139, 148, 153, 156, 162, 173, 174, 174, 179, 187, 193, 203, 204, 257, 260, 285, 290, 359, 361, 367, 374, 382, 382, 384, 390, 425, 431, 439, 444, 497, 526, 605, 614, 639, 645, 743, 754, 762, 767, 783, 790, 806, 808, 831, 841, 859, 870, 1608, 1610, 3572, 3574, 3643, 3656], "ζ = 1/2": [42, 42, 53, 53, 63, 63, 82, 82, 90, 90, 102, 102, 105, 105, 118, 118, 123, 123, 129, 129, 147, 147, 154, 154, 173, 173, 179, 179, 189, 189, 206, 206, 255, 255, 288, 288, 360, 360, 376, 376, 379, 379, 385, 385, 428, 428, 440, 440, 511, 511, 611, 611, 643, 643, 746, 746, 765, 765, 788, 788, 807, 807, 835, 835, 866, 866, 1609, 1609, 3574, 3574, 3649, 3649]}}, "density_of_states": {"bin_width_cm-1": 200, "percent_of_modes": [41, 20, 9, 14, 8, 0, 0, 0, 3, 0, 0, 0, 0, 0, 0, 0, 0, 3, 3], "percent_imaginary": 0.2}, "mean_frequency_cm-1": null, "zero_point_energy_meV_per_atom": null, "vibrational_entropy_J_per_K_mol_atoms": null, "isochoric_heat_capacity_J_per_K_mol_atoms": null}, "structure": {"cell": {"a": 12.748, "b": 7.612, "c": 8.877, "beta": 132.76}, "sites": [["Sr", "4e", 0, 0.1512, 0.25], ["H", "8f", 0.0331, 0.2511, 0.8645], ["Br", "8f", 0.1931, 0.4748, 0.6978], ["O", "4e", 0, 0.8224, 0.25], ["O", "8f", 0.0953, 0.3407, 0.1051], ["O", "8f", 0.1415, 0.0456, 0.6217], ["O", "8f", 0.1893, 0.4121, 0.5143]], "relaxed_in": "r²SCAN", "starting_structure": "a calculated one from the Materials Project"}, "ground_state": {"method": "r²SCAN", "program": "our DFT code", "energy_above_hull_meV_per_atom": 89, "magnetic_order": "none"}, "notes_on_the_results": {"notes": ["The force constants are from frozen waves at 6 distinct wavevectors, on a superlattice that is at least 14 Å across. One more wave was calculated, where the interpolation was imaginary. 4 further waves were calculated apart, and the interpolation doesn't use them.", "It isn't settled whether any mode is imaginary. The lowest calculated mode is 17i cm⁻¹ at q = (0, 1/2, 0). That mode's stiffness is within the calculation's noise of zero. It has 68% of its kinetic energy on O, 19% on Br and 13% on Sr. O moves furthest.", "The sums over the modes don't count as values, since they need every mode to be real, which is in doubt. With every imaginary mode, which is 0.2% of all, taken as a real one of the same size, the sums over the zone give a mean frequency of 562 cm⁻¹, a zero-point energy of 104.6 meV per atom, and at 298 K an entropy of 22.7 and a heat capacity of 17.5 J/(K·mol of atoms). The lowest gap in the spectrum runs from 220 to 243 cm⁻¹.", "The dispersion's lines are in the reciprocal axes of the conventional cell, and run from Γ up to the wave that doubles the primitive cell. A point with * is interpolated, which is least sure for the lowest branches, and can make a real mode imaginary. At ζ = 0 the longitudinal modes have their shift for that direction. A mode with * that lies below the lowest calculated one may be the interpolation's own error. Here the interpolation may well make the lowest modes too soft."]}, "run_times": {"this_property": ["Our DFT code, r²SCAN single point, 43 runs (24 atoms): from 12 s (32 k-points) to 30 s (36 k-points) on 4 vCPUs (AMD EPYC), summing to 13 min.", "Our DFT code, r²SCAN single point, 294 runs: from 10 s (48 atoms, 16 k-points) to 48 s (144 atoms, 6 k-points) on 16 vCPUs (AMD EPYC), summing to 1.7 h.", "Our DFT code, r²SCAN DFPT permittivity and Born charges with their ground state (24 atoms, 3×3×3 k-mesh, further k-points of its own for the field's response): 16 s on 16 vCPUs (AMD EPYC).", "phonopy, phonon spectrum and thermal properties from given force constants (24 atoms): 15 s on 4 vCPUs (AMD EPYC).", "phonopy, phonon density of states from given force constants (24 atoms): 7 s on 4 vCPUs (AMD EPYC).", "phonopy, phonon dispersion from given force constants (24 atoms): 2 s on 4 vCPUs (AMD EPYC).", "Together these used 29 vCPU-hours."]}}